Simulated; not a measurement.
{"formula": "CrSeBr", "space_group": "Pmmn", "property": "magnetic ground state among collinear orders", "method": {"name": "r²SCAN+rVV10", "program": "dft", "known_error": "On insulators without a U in our tests, it told rightly whether a magnet has a net moment or is an antiferromagnet in 124 of 135, missed measured ordered moments by 0.4 μB on average, and gave an order to 9 of 22 that really have none. Its competing phases and elements may have used any of our builds. Put on one zero, their energies agreed within 0.13 meV per atom in nine of ten, but about one magnetic run in fifty ended in another state."}, "notes": ["The moments are spins alone, and a site's is that within a sphere whose radius is about 0.4 of its atom's shortest bond.", "Without a U, the gap in r²SCAN+rVV10 of a compound with moments on an open d shell can be several times too narrow."], "caution": "Some of these results are doubtful; see the notes after them.", "structure": {"origin_choice": 2, "cell": {"a": 3.613, "b": 5.032, "c": 7.791}, "sites": [["Cr", "2a", 0.25, 0.25, 0.1367], ["Se", "2b", 0.25, 0.75, 0.0866], ["Br", "2b", 0.25, 0.75, 0.639]], "relaxed_in": "r²SCAN+rVV10", "starting_structure": "a calculated one, made by putting other elements into a structure from the Materials Project or the Crystallography Open Database and relaxing it with the learned potential PET-OMat"}, "values": {"magnetic_order": "ferromagnetic", "kind_of_order_is_decided_in_this_method": false, "net_moment_μB_per_formula_unit": 3.0, "magnetisation_T": 0.49, "site_moments_μB": {"Cr": 2.91, "Se": -0.15}, "list_of_orders": [{"order": "parallel spins", "energy_meV_per_magnetic_atom": 0}, {"order": "spins opposed in none of the Cr–Cr pairs at 3.61 Å, none at 3.76 Å, none at 5.03 Å and all at 6.45 Å", "energy_meV_per_magnetic_atom": 0.4}, {"order": "spins opposed in none of the Cr–Cr pairs at 3.61 Å, 1/4 at 3.76 Å, half at 5.03 Å and 3/4 at 6.45 Å", "energy_meV_per_magnetic_atom": 22}, {"order": "spins opposed in none of the Cr–Cr pairs at 3.61 Å, half at 3.76 Å, all at 5.03 Å and half at 6.45 Å", "energy_meV_per_magnetic_atom": 39}]}, "ground_state": {"method": "r²SCAN+rVV10", "program": "dft", "energy_above_hull_meV_per_atom": 9}, "notes_on_the_results": {"notes": ["By their coarse meshes of k-points, the list's energies can be several meV off.", "The crystal lies 9 meV per atom above another structure of this formula, one from our own calculations in space group P3m1.", "The magnetic order is undecided, since the lowest states are too close to rank with confidence. One of them has opposed spins and no net moment, and the values are for another. The pairs that Se bridges at over 140° are Cr–Se–Cr at 5.03 Å (162°).", "This is the lowest state found from 14 collinear starts. The list's distances and energies, per Cr, are from rougher runs with fewer k-points, on the structure relaxed from parallel spins. With the two compared states relaxed and with the full k-points, the best other state lies 0.4 meV per Cr higher. The gap depends on the order: in r²SCAN+rVV10 and on the same k-points, another state, with opposed spins and no net moment, has a gap that is 0.15 eV wider. The list leaves out further states, from +51 up."]}}